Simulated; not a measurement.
{"material": "amorphous SiO₂/largely crystalline HfO₂ with an oxide layer of 75% V and 25% Zr", "family": "dipole layers between amorphous silica and largely crystalline hafnia", "design": {"dopant": "Zr", "codopant": "V", "share": 75}, "added_cations_1e14_per_cm2": {"V": 5.44, "Zr": 1.81}, "method": "Learned potentials made this structure. NEP89 quenched the two films, and PET-MAD relaxed them, and then, with every mass set to 25 u, melted the middle of the stack at 5000 K, held it at 3200 K for 4.5 ps, cooled it to 1400 K in 9 ps and then to 100 K, and relaxed it. r²SCAN at 500 eV (PAW, Γ point, dipole correction) then relaxed it for up to 12 steps, towards 0.12 eV/Å. Atoms tagged 0 stayed where the potentials put them, and those tagged 2 moved as one body. The undoped stacks' and crystalline oxides' values were calculated beforehand in the DFT code, with the same PAW files. A threshold shift is the vacuum step of a blank, which is the same stack with a layer of HfO₂, less this stack's.", "check_against_measurements": "This method missed its check: for six elements, differences between mean shifts were 0.32 V off, where 0.25 was allowed and predicting no change gives 0.44. That supports a large change's direction, and not its size. The other quantities are unchecked. No measured shift was compared for V. No measured shift was compared for Zr.", "limits": "There is no silicon channel, gate metal or fixed charge, and the layer was put at the interface by hand. The potentials have no explicit long-range electrostatics. PET-MAD's energies favour large dipoles more than r²SCAN's do, so it probably exaggerates differences between layers. The slab's free faces can set its gap. The melt's height is fixed by an assumed volume for each oxide, which the added thickness mostly repeats.", "note": "This is one small glass. Its step scatters from glass to glass by 0.6 to 1.2 V, depending on the layer, so only the mean of many is a prediction. A state's shares are as the DFT code divides it among the atoms, and another division would give other shares.", "zero_of_the_shifts": "The blank only adds HfO₂ to HfO₂, which should shift nothing, yet its vacuum step lies 0.26 ± 0.05 V from that of the stack with no layer, for an unknown cause. So the zero of these shifts is unsure by about that much, and those from the blank were mostly more negative than the measured ones. This layer's mean shift is negative from the blank and positive from the stack with no layer, so the calculation doesn't show which way it moves a threshold.", "threshold_shift_of_all_cells_V": {"mean": -0.141, "standard_error": 0.065, "cells": 125, "mean_from_the_stack_with_no_layer": 0.126}, "r2SCAN": {"vacuum_step_hafnia_less_silica_eV": -1.399, "slab_gap_eV": 2.328, "highest_filled_state_shares": {"O": 0.95, "Si": 0.0, "Hf": 0.05, "V": 0.0, "Zr": 0.0}, "lowest_empty_state_shares": {"O": 0.26, "Si": 0.0, "Hf": 0.04, "V": 0.7, "Zr": 0.0}, "threshold_shift_V": 0.625, "largest_force_left_eV_per_angstrom": 0.109, "dopants": {"V": {"effective_coordination_number": 4.08, "oxygen_bond_angstrom": 1.735, "share_of_its_oxygens_on_Si": 0.12, "share_of_its_oxygens_on_Hf": 0.77}, "Zr": {"effective_coordination_number": 4.72, "oxygen_bond_angstrom": 2.032, "share_of_its_oxygens_on_Si": 0.22, "share_of_its_oxygens_on_Hf": 0.33}}, "Si_O_Si_bridges": 45, "oxygens_on_one_Si": 6, "O_O_bonds": 0}, "structure_from_the_learned_potentials": {"cell_angstrom": [10.5, 10.5, 30.0], "elements": "O O O O O O Si O O O O Si O Si O O O O O O Si Si O O O Si O O Si Si O O Si O O O Si Si O O O Si O Si O Si O O O O O Si Si Si O O Si Si O Si O Si O Si O O O Si O O O Si O O O Hf O O O Hf Hf Hf O O O Hf Hf O O O O O O O O O O O Hf O O Hf O Hf O Hf O O Hf Hf O O Hf O O Hf Hf Hf O O O O O Hf Hf Hf O O O O O O Hf O O O Hf Hf O O Hf Hf O O O O O O V O O O V V O Zr V O O O O O O O V O O O Zr V O", "tags": "100011010110110101000100011010111101001101001011100110001101101100100010121122221211212212122221111112212112212121122112222121111212211211122212111111111111111111111111111", "positions_angstrom": [[2.409, 9.604, 14.896], [0.661, 9.747, 8.28], [6.392, 0.08, 6.015], [7.056, 6.276, 7.905], [9.604, 2.076, 11.664], [6.567, 4.448, 9.756], [3.548, 4.322, 8.527], [0.784, 1.492, 15.921], [1.014, 5.761, 5.657], [1.61, 9.272, 10.634], [6.096, 7.814, 12.798], [2.032, 4.522, 5.956], [4.206, 6.986, 11.305], [6.819, 9.397, 10.09], [0.21, 8.219, 6.162], [8.495, 2.148, 9.504], [8.786, 9.761, 7.005], [3.403, 5.255, 9.813], [6.623, 9.384, 8.43], [3.448, 2.837, 9.174], [7.683, 5.137, 8.836], [4.841, 8.326, 11.905], [4.848, 4.446, 7.558], [6.923, 8.059, 6.08], [3.56, 4.6, 5.304], [10.404, 5.724, 9.606], [5.009, 4.39, 11.796], [0.083, 6.417, 8.069], [1.512, 10.416, 9.499], [8.781, 2.547, 8.03], [7.569, 8.04, 10.705], [2.772, 5.139, 12.554], [0.731, 8.225, 11.492], [3.78, 9.014, 12.885], [0.452, 0.403, 5.902], [1.572, 2.722, 12.013], [10.4, 6.648, 6.459], [6.131, 1.59, 6.583], [0.333, 4.134, 10.047], [8.591, 7.481, 13.259], [1.228, 3.154, 5.507], [2.639, 8.378, 13.848], [7.602, 1.926, 7.142], [0.953, 1.858, 6.468], [1.458, 7.848, 12.899], [5.069, 4.354, 5.951], [8.803, 5.75, 9.832], [5.323, 9.332, 10.735], [7.112, 2.779, 11.693], [2.431, 1.623, 7.078], [10.278, 2.245, 7.522], [0.464, 2.628, 10.871], [8.157, 1.72, 11.002], [3.51, 1.493, 8.27], [5.62, 2.829, 5.631], [5.017, 1.381, 7.736], [7.436, 7.188, 12.122], [6.555, 4.274, 11.372], [8.871, 6.285, 5.972], [3.813, 5.428, 11.375], [0.865, 1.356, 9.902], [7.275, 6.494, 6.314], [7.32, 5.561, 12.042], [9.17, 9.06, 13.396], [2.263, 4.556, 7.568], [8.531, 4.134, 7.898], [7.554, 0.219, 10.749], [10.399, 9.663, 6.835], [6.222, 5.468, 5.559], [3.064, 0.186, 9.079], [9.955, 9.126, 11.967], [7.186, 9.444, 6.894], [9.613, 7.036, 19.032], [3.982, 10.229, 24.683], [3.879, 6.634, 21.098], [0.378, 5.319, 19.29], [9.218, 2.583, 22.682], [7.478, 7.789, 24.638], [7.484, 10.232, 24.686], [5.729, 3.83, 24.266], [5.584, 2.568, 20.533], [7.481, 1.172, 23.161], [2.79, 3.708, 15.682], [7.437, 1.375, 20.983], [3.98, 2.536, 24.633], [0.544, 0.123, 19.41], [3.984, 6.416, 23.16], [9.231, 0.052, 22.872], [1.961, 6.689, 19.063], [3.978, 4.98, 24.691], [0.132, 9.891, 17.49], [2.224, 2.576, 22.681], [0.484, 4.976, 24.696], [9.226, 7.83, 22.68], [5.733, 0.053, 22.869], [2.19, 4.208, 18.788], [9.887, 6.411, 15.625], [3.603, 0.69, 16.857], [2.275, 2.734, 20.514], [7.725, 6.99, 20.957], [9.232, 1.364, 19.094], [5.734, 9.082, 24.258], [5.727, 2.58, 22.678], [3.743, 5.618, 19.158], [7.479, 4.981, 24.695], [9.146, 2.8, 20.565], [8.423, 4.383, 15.357], [0.474, 2.534, 24.636], [9.228, 3.831, 24.27], [5.769, 7.558, 20.575], [5.733, 5.301, 22.876], [3.861, 1.508, 21.108], [7.481, 6.42, 23.166], [4.063, 3.917, 20.316], [2.576, 9.801, 19.404], [2.235, 9.078, 24.259], [0.485, 6.414, 23.163], [7.434, 0.254, 19.199], [7.285, 3.888, 20.707], [2.24, 7.825, 22.674], [7.474, 2.538, 24.639], [3.988, 7.787, 24.631], [9.232, 5.304, 22.883], [2.298, 8.064, 20.462], [3.981, 1.167, 23.158], [7.751, 6.391, 15.784], [6.378, 3.49, 18.38], [5.49, 1.143, 19.146], [0.508, 1.355, 21.054], [0.49, 7.784, 24.63], [3.141, 7.105, 14.746], [2.233, 5.298, 22.873], [9.232, 9.083, 24.264], [8.728, 9.312, 19.898], [0.372, 6.549, 21.047], [0.482, 10.225, 24.689], [7.088, 10.076, 15.483], [4.542, 9.865, 18.385], [5.824, 5.825, 19.494], [2.229, 0.05, 22.87], [0.48, 1.166, 23.163], [2.23, 3.83, 24.266], [1.77, 1.7, 18.826], [5.734, 7.829, 22.674], [0.459, 4.164, 14.232], [4.619, 8.465, 16.67], [6.085, 9.37, 19.927], [4.219, 7.949, 19.196], [7.213, 4.745, 18.978], [5.802, 6.323, 15.228], [9.042, 4.352, 19.166], [10.208, 9.422, 14.636], [9.356, 7.806, 20.49], [10.044, 4.753, 15.55], [3.218, 1.675, 14.166], [2.286, 3.57, 13.653], [3.631, 0.398, 15.156], [7.932, 10.05, 13.612], [4.034, 5.824, 17.184], [0.247, 4.282, 17.136], [0.487, 3.859, 20.687], [5.248, 0.039, 14.792], [0.494, 6.841, 10.658], [7.583, 5.854, 17.633], [4.402, 6.946, 15.973], [6.516, 10.206, 17.46], [7.728, 8.319, 15.846], [8.714, 0.686, 16.083], [1.787, 2.914, 17.082], [10.293, 0.093, 15.991], [0.494, 8.981, 20.627]]}, "structure_after_r2SCAN": {"cell_angstrom": [10.5, 10.5, 30.0], "elements": "O O O O O O Si O O O O Si O Si O O O O O O Si Si O O O Si O O Si Si O O Si O O O Si Si O O O Si O Si O Si O O O O O Si Si Si O O Si Si O Si O Si O Si O O O Si O O O Si O O O Hf O O O Hf Hf Hf O O O Hf Hf O O O O O O O O O O O Hf O O Hf O Hf O Hf O O Hf Hf O O Hf O O Hf Hf Hf O O O O O Hf Hf Hf O O O O O O Hf O O O Hf Hf O O Hf Hf O O O O O O V O O O V V O Zr V O O O O O O O V O O O Zr V O", "tags": "100011010110110101000100011010111101001101001011100110001101101100100010121122221211212212122221111112212112212121122112222121111212211211122212111111111111111111111111111", "positions_angstrom": [[2.294, 9.857, 14.714], [0.661, 9.747, 8.28], [6.392, 0.08, 6.015], [7.056, 6.276, 7.905], [9.595, 2.089, 11.671], [6.557, 4.469, 9.759], [3.548, 4.322, 8.527], [0.704, 1.708, 15.652], [1.014, 5.761, 5.657], [1.551, 9.317, 10.64], [5.985, 7.906, 12.764], [2.032, 4.522, 5.956], [4.218, 7.074, 11.164], [6.795, 9.458, 10.076], [0.21, 8.219, 6.162], [8.507, 2.203, 9.52], [8.786, 9.761, 7.005], [3.387, 5.287, 9.777], [6.623, 9.384, 8.43], [3.448, 2.837, 9.174], [7.683, 5.137, 8.836], [4.77, 8.424, 11.822], [4.848, 4.446, 7.558], [6.923, 8.059, 6.08], [3.56, 4.6, 5.304], [10.385, 5.74, 9.597], [4.971, 4.472, 11.778], [0.083, 6.417, 8.069], [1.502, 10.443, 9.49], [8.781, 2.547, 8.03], [7.5, 8.086, 10.704], [2.731, 5.333, 12.483], [0.635, 8.27, 11.449], [3.663, 9.111, 12.74], [0.452, 0.403, 5.902], [1.534, 2.833, 11.991], [10.4, 6.648, 6.459], [6.131, 1.59, 6.583], [0.308, 4.155, 10.014], [8.441, 7.595, 13.305], [1.228, 3.154, 5.507], [2.526, 8.565, 13.749], [7.602, 1.926, 7.142], [0.953, 1.858, 6.468], [1.321, 7.962, 12.887], [5.069, 4.354, 5.951], [8.785, 5.767, 9.837], [5.293, 9.447, 10.694], [7.102, 2.84, 11.708], [2.431, 1.623, 7.078], [10.278, 2.245, 7.522], [0.436, 2.666, 10.849], [8.139, 1.768, 11.009], [3.51, 1.493, 8.27], [5.62, 2.829, 5.631], [5.017, 1.381, 7.736], [7.327, 7.259, 12.12], [6.523, 4.327, 11.374], [8.871, 6.285, 5.972], [3.805, 5.529, 11.318], [0.864, 1.387, 9.898], [7.275, 6.494, 6.314], [7.259, 5.635, 12.044], [9.04, 9.182, 13.295], [2.263, 4.556, 7.568], [8.531, 4.134, 7.898], [7.54, 0.276, 10.712], [10.399, 9.663, 6.835], [6.222, 5.468, 5.559], [3.064, 0.186, 9.079], [9.811, 9.132, 11.86], [7.186, 9.444, 6.894], [9.341, 7.266, 18.828], [3.681, 10.485, 24.518], [3.596, 6.864, 20.936], [0.094, 5.537, 19.124], [8.918, 2.838, 22.516], [7.178, 8.044, 24.472], [7.183, 10.487, 24.52], [5.429, 4.086, 24.1], [5.306, 2.812, 20.373], [7.18, 1.427, 22.995], [2.656, 3.933, 15.604], [7.162, 1.638, 20.812], [3.679, 2.792, 24.467], [0.249, 0.351, 19.253], [3.684, 6.672, 22.994], [8.931, 0.308, 22.706], [1.672, 6.917, 18.943], [3.678, 5.235, 24.526], [-0.056, 10.178, 17.303], [1.924, 2.832, 22.515], [0.184, 5.232, 24.53], [8.926, 8.086, 22.514], [5.433, 0.309, 22.703], [1.916, 4.445, 18.626], [9.807, 6.634, 15.634], [3.406, 0.974, 16.716], [1.999, 2.981, 20.361], [7.45, 7.244, 20.768], [8.972, 1.617, 18.916], [5.433, 9.337, 24.092], [5.426, 2.835, 22.512], [3.459, 5.854, 19.016], [7.179, 5.236, 24.53], [8.88, 3.035, 20.398], [8.256, 4.72, 15.091], [0.174, 2.79, 24.47], [8.928, 4.086, 24.104], [5.496, 7.794, 20.406], [5.432, 5.556, 22.71], [3.571, 1.758, 20.949], [7.18, 6.675, 23.0], [3.783, 4.155, 20.167], [2.324, 10.064, 19.241], [1.934, 9.334, 24.093], [0.184, 6.669, 22.997], [7.189, 0.497, 19.035], [7.006, 4.164, 20.549], [1.94, 8.081, 22.508], [7.173, 2.793, 24.473], [3.688, 8.042, 24.466], [8.932, 5.559, 22.718], [2.068, 8.327, 20.286], [3.68, 1.423, 22.992], [7.669, 6.699, 15.679], [6.07, 3.726, 18.242], [5.201, 1.358, 19.03], [0.201, 1.594, 20.888], [0.189, 8.04, 24.464], [3.037, 7.337, 14.693], [1.932, 5.554, 22.707], [8.931, 9.338, 24.098], [8.508, 9.569, 19.69], [-0.002, 6.753, 20.88], [0.182, 10.481, 24.523], [6.962, 10.346, 15.346], [4.274, 10.133, 18.25], [5.539, 6.077, 19.325], [1.929, 0.306, 22.704], [0.18, 1.422, 22.997], [1.93, 4.085, 24.1], [1.495, 1.927, 18.691], [5.433, 8.084, 22.508], [0.332, 4.467, 14.05], [4.486, 8.744, 16.595], [5.858, 9.557, 19.658], [3.918, 8.2, 19.07], [6.928, 4.976, 18.834], [5.699, 6.627, 15.17], [8.772, 4.562, 18.99], [10.096, 9.604, 14.489], [9.098, 8.023, 20.294], [9.89, 4.976, 15.382], [3.182, 1.944, 14.041], [2.176, 3.798, 13.584], [3.508, 0.646, 15.019], [7.807, 10.184, 13.458], [3.848, 6.068, 17.068], [-0.015, 4.347, 16.942], [0.211, 4.101, 20.531], [5.092, 0.202, 14.636], [0.462, 6.867, 10.645], [7.348, 6.051, 17.478], [4.291, 7.209, 15.906], [6.35, 10.621, 17.257], [7.632, 8.63, 15.831], [8.617, 0.991, 15.8], [1.611, 3.089, 16.943], [10.169, 0.344, 15.773], [0.239, 9.182, 20.425]]}, "run_times": ["melt and quench of 2 cells with the learned potential PET-MAD, 64 runs (171 atoms): 2,370 to 6,006 s each on 4 vCPUs (AMD EPYC, Intel Xeon).", "r²SCAN relaxation, 128 runs (171 atoms): 114 to 1,258 s each on 16 vCPUs (AMD EPYC, Intel Xeon).", "HSE06 single point, 3 runs (171 atoms): 1,173 to 1,382 s each on 16 vCPUs (Intel Xeon)."]}